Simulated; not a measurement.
{"material": "amorphous Sn₄₃Ga₃₆In₂₁ oxide", "nominal_atomic_percent": {"Ga": 13.26, "In": 7.73, "O": 63.17, "Sn": 15.84}, "how_its_cells_were_made": "The learned potential PET-MAD-S 1.6 cooled 6 melts of about 101 atoms (starting temperature 3400 to 3800 K) at 76 to 83 K/ps, with its pressure corrected to DFT's, to 45% of their starting temperature, and then to 300 K in a few ps. VASP, in r²SCAN+rVV10 without spin, then relaxed each glass's atoms and volume at 0 K. Springs kept the hot anions from pairing. So fast a quench leaves more disorder than a real glass has, and the composition may really crystallise or unmix.", "cells": 6, "density": {"method": "The volume that VASP's r²SCAN+rVV10 gave after the learned potential's quench.", "known_error": "It was 4% from the measured density (root mean square) in 45 oxide glasses and dense films.", "g_per_cm3": 6.22}, "thermal_conductivity": {"method": "Calculated by the harmonic theory of Allen and Feldman, in r²SCAN+rVV10 without spin, by our plane-wave PAW DFT code. That relaxed each cell's atoms again at its volume, to 0.003 eV/Å, and found its force constants by perturbation theory, at 500 eV and Γ. They were interpolated to 4×4×4 wavevectors, with the long-ranged forces of the Born charges. A mode's diffusivity sums its couplings to the others by the heat flux, and we gave that sum's delta function a Gaussian's standard deviation of 1 to 1.1 meV, which is four spacings of the lower half of the modes. The modes have Bose–Einstein statistics, and the structure is frozen at every temperature. Anharmonicity, the long free paths of sound waves, any electrons' heat and a film's interfaces are left out.", "known_error": "It usually reads low, and it failed its check on films. For about 55 bulk oxide glasses at room temperature, it gave a median 0.8 of the measured value, and 0.65 to 1.1 for eight in ten. About a quarter of those were measured as diffusivities, which we multiplied by our own heat capacities. For 19 oxide and nitride films the median was 0.8 too, but that range was 0.5 to 1.6, and it predicted the changes between one laboratory's films no better than assuming none. In–Zn and In–Ga–Zn oxides read 0.45 to 0.75, and no oxide of Hf or Zr could be checked. Other temperatures are nearly unchecked, and the cold values can be much lower still, as Si₃N₄'s was at 100 K.", "numerical_tests": "In tests on three to fourteen oxide cells each, other k-points, a higher cutoff or HSE06 moved the value at 300 K by under 2%. Twice the atoms moved Al₂O₃'s by 2%, and SiO₂'s by −1 ± 8%. VASP's force constants, with our own sum, agreed within 3% in two cells.", "at_300_k_w_per_m_k": 0.814, "its_standard_error_over_the_cells": 0.02, "by_cell_at_300_k_w_per_m_k": {"1": 0.855, "2": 0.794, "3": 0.825, "4": 0.779, "5": 0.776, "6": 0.858}, "thermal_diffusivity_at_300_k_mm2_per_s": 0.327, "by_temperature_w_per_m_k": {"100 K": 0.443, "150 K": 0.59, "200 K": 0.692, "250 K": 0.764, "300 K": 0.814, "400 K": 0.877, "500 K": 0.912, "600 K": 0.932}}, "minimum_thermal_conductivity": {"method": "Cahill and Pohl's formula, for comparison, with the speeds of sound from Voigt's averages of VASP's r²SCAN+rVV10 elastic constants. For those a learned potential proposed how the ions follow a strain.", "known_error": "For about 75 oxides and nitrides, the value at 300 K was a median 1.0 times the measured one, and 0.7 to 1.6 for eight in ten. Such cells' Young's moduli average about a fifth under the measured ones, so the speeds are probably a tenth low.", "longitudinal_and_transverse_speeds_km_per_s": [5.2, 2.64], "at_300_k_w_per_m_k": 0.96, "at_high_temperature_w_per_m_k": 1.1}, "thermodynamics": {"method": "Our harmonic sums over the same r²SCAN+rVV10 modes of our DFT code, at constant volume.", "known_error": "They weren't checked against measurements. They leave out anharmonicity, expansion, the glass transition and the configurational entropy.", "heat_capacity_j_per_g_k": {"100 K": 0.169, "150 K": 0.251, "200 K": 0.316, "250 K": 0.365, "300 K": 0.401, "400 K": 0.447, "500 K": 0.473, "600 K": 0.489}, "vibrational_entropy_at_300_k_j_per_k_and_mole_of_atoms": 20.0, "zero_point_energy_mev_per_atom": 68.1}, "vibrations": {"method": "Our sums over the same harmonic r²SCAN+rVV10 modes and Allen–Feldman diffusivities of our DFT code, with the cells pooled. A participation ratio is 1 where all atoms share a mode's energy equally.", "known_error": "They weren't checked against measurements. In four cells of various glasses, VASP's wavenumbers agreed within about 5 cm⁻¹ (root mean square). So small a cell describes the lowest band poorly, and overstates a localised mode's participation ratio.", "columns": ["per cent of the modes", "their mean diffusivity in mm²/s", "per cent of the conductivity at 300 K", "their mean participation ratio at Γ", "per cent of the infrared intensity at Γ, by the Born charges of every cell"], "by_wavenumber_per_cm": {"0 to 50": [1.6, 0.917, 5.8, 0.17, 0.3], "50 to 100": [7.2, 0.522, 15.0, 0.27, 0.9], "100 to 150": [10.3, 0.439, 17.9, 0.33, 1.9], "150 to 200": [9.6, 0.398, 14.6, 0.38, 3.5], "200 to 250": [9.3, 0.336, 11.5, 0.41, 6.2], "250 to 300": [8.4, 0.266, 7.9, 0.4, 7.4], "300 to 350": [6.6, 0.212, 4.6, 0.35, 8.0], "350 to 400": [5.3, 0.187, 3.1, 0.27, 8.7], "400 to 450": [5.5, 0.219, 3.5, 0.24, 9.2], "450 to 500": [5.9, 0.243, 3.9, 0.26, 14.5], "500 to 550": [6.0, 0.246, 3.6, 0.26, 11.7], "550 to 600": [5.7, 0.239, 3.0, 0.25, 9.9], "600 to 650": [5.3, 0.235, 2.5, 0.22, 7.3], "650 to 700": [4.9, 0.205, 1.8, 0.2, 4.9], "700 to 750": [4.7, 0.133, 1.0, 0.13, 3.1], "750 to 800": [2.9, 0.061, 0.3, 0.08, 1.6], "800 to 850": [0.9, 0.03, 0.0, 0.03, 0.9], "850 to 900": [0.1, 0.001, 0.0, 0.01, 0.0]}}, "dielectric_response": {"method": "Perturbation theory in r²SCAN+rVV10 by our DFT code, on a shifted 2×2×2 mesh, with the ions' part from the harmonic modes at Γ. One soft mode can dominate that part in a cell, so these are medians over every cell.", "known_error": "These weren't themselves checked against measurements. In 356 oxide cells both constants were a median 2% above those of a method in VASP, whose static constant erred by about 25% against measured oxides. That one was 1.6 to 1.8 times too high for five of nine films with much La or Zr, and only 0.4 to 0.6 of the four highest measured constants, those of Nb₂O₅, SrTa₂O₆, LaLuO₃ and a bismuth borate.", "electronic_dielectric_constant": 4.11, "static_dielectric_constant": 14.3, "mean_born_charges_e": {"Ga": 3.03, "In": 3.32, "O": -2.06, "Sn": 4.03}}, "run_times": ["r²SCAN+rVV10 relaxation, perturbation theory with a field and Allen–Feldman sums in our DFT code, 6 runs (98 to 103 atoms): 692 to 751 s each on 16 vCPUs (AMD EPYC)."]}